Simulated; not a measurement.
{"formula": "Hf4CoPdP2", "space_group": "Pm", "property": "magnetic ground state among collinear orders", "method": {"name": "r²SCAN", "program": "dft", "known_error": "On metals of V to Ni other than oxides and halides in our tests, it told rightly whether a magnet has a net moment or is an antiferromagnet in 82 of 96, made strong magnets' net moments 14% too large on average, and gave moments to 13 of 22 that have no magnetic order. Its competing phases and elements may have used any of our builds. Put on one zero, their energies agreed within 0.13 meV per atom in nine of ten, but about one magnetic run in fifty ended in another state."}, "notes": ["The moments are spins alone, and a site's is that within a sphere whose radius is about 0.4 of its atom's shortest bond.", "A label such as Hf1 counts that element's sites, in the structure's order.", "The values with spin–orbit coupling rest on a further run, with no atom moved and the spins started along c. All the others leave it out.", "r²SCAN puts the magnetic metals Cr, Fe and Co too low in energy beside many of their compounds, so one that has been made can seem unstable, most of all where that element is among its competing phases.", "Plain r²SCAN's moments in the antiferromagnetic metals that we tested were about right where the measured ones are large, but 1 to 2 μB too high where those are about 2 μB or less. Plain r²SCAN also gives moments, small or large, to many metals that have no magnetic order."], "caution": "Some of these results are doubtful; see the notes after them.", "values": {"magnetic_order": "antiferromagnetic", "kind_of_order_is_decided_in_this_method": true, "net_moment_μB_per_formula_unit": 0.0, "site_moments_μB": {"Hf1": [0.05, -0.05], "Co": [0.64, -0.64]}, "with_spin_orbit": {"sizes_of_spin_moments_μB": {"Co": 0.67}}, "without_it_on_the_same_k_points": {"sizes_of_spin_moments_μB": {"Co": 0.69}}, "list_of_orders": [{"order": "the ground state's order (spins opposed in all of the Co–Co pairs at 3.63 Å and none at 7.54 Å)", "energy_meV_per_magnetic_atom": -4.5}, {"order": "spins opposed in all of the Co–Co pairs at 3.63 Å and all at 7.54 Å (0.5 μB on Co)", "energy_meV_per_magnetic_atom": -2.7}, {"order": "spins opposed in all of the Co–Co pairs at 3.63 Å and half at 7.54 Å (0.5 μB on Co)", "energy_meV_per_magnetic_atom": -2.7}, {"order": "no moments", "energy_meV_per_magnetic_atom": 0}]}, "structure": {"cell": {"a": 5.229, "b": 3.625, "c": 7.554, "beta": 109.54}, "sites": [["Hf", "1a", 0, 0, 0], ["Hf", "1a", 0.4961, 0, 0.5236], ["Hf", "1b", 0.0685, 0.5, 0.6685], ["Hf", "1b", 0.5577, 0.5, 0.1444], ["Co", "1a", 0.4197, 0, 0.8802], ["Pd", "1b", 0.1425, 0.5, 0.2929], ["P", "1a", 0.8964, 0, 0.3876], ["P", "1b", 0.6375, 0.5, 0.7969]], "relaxed_in": "r²SCAN", "starting_structure": "a calculated one from the Open Quantum Materials Database"}, "ground_state": {"method": "r²SCAN", "program": "dft", "energy_above_hull_meV_per_atom": 80}, "notes_on_the_results": {"notes": ["By their coarse meshes of k-points, the list's energies can be several meV off.", "Spins are opposed in all of the Co–Co pairs at 3.62 Å and in all at 5.23 Å. The spins form alternating (110) layers, 2.9 Å apart. DFT often gives a metal weak moments that the real one lacks, so this one's may not be real.", "This is the lowest state found from 11 collinear starts. The list's distances and energies, per Co, are from rougher runs with fewer k-points, on the structure relaxed from parallel spins. With the two compared states relaxed and with the full k-points, this state lies 6.4 meV per Co below the state without moments."]}}